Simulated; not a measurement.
{"formula": "Mg2Rh4GaSn", "space_group": "P4/mmm", "property": "plasma frequency and Fermi velocity", "method": {"name": "r²SCAN", "program": "The DFT code and BoltzTraP2 26.3.1", "known_error": "In our tests on 28 metals, its plasma frequencies missed the measured ones by 13% in the median and were mostly too high, most of all in the magnets Fe and FeSn, at 1.7 and 2.6 times the measured."}, "notes": ["BoltzTraP2 interpolated the bands from 432 irreducible k-points. The sums over the Fermi surface are at 300 K, without spin–orbit coupling. The plasma frequency is Drude's, unscreened. All electrons are taken to have one mean free path λ, which isn't calculated. Correlations that make electrons heavier are left out."], "values": {"plasma_frequency_eV": 4.56, "rms_fermi_velocity_1e5_m_per_s": 7.42, "resistivity_times_mean_free_path_1e-16_ohm_m2": 21.3, "lowest_plasma_frequency_eV": 4.47, "highest_plasma_frequency_eV": 4.6, "resistivity_times_mean_free_path_along_best_axis_1e-16_ohm_m2": 21.1, "resistivity_times_mean_free_path_along_worst_axis_1e-16_ohm_m2": 21.7}, "structure": {"cell": {"a": 4.361, "c": 6.174}, "sites": [["Mg", "1a", 0, 0, 0], ["Mg", "1d", 0.5, 0.5, 0.5], ["Rh", "4i", 0, 0.5, 0.2578], ["Ga", "1b", 0, 0, 0.5], ["Sn", "1c", 0.5, 0.5, 0]], "relaxed_in": "r²SCAN", "starting_structure": "a calculated one from the Open Quantum Materials Database"}, "ground_state": {"method": "r²SCAN", "program": "dft", "energy_above_hull_meV_per_atom": 0, "magnetic_order": "none"}, "notes_on_the_results": {"notes": ["The plasma frequency is 4.60 eV in the ab plane and 4.47 along c, with a root mean square of 4.56. On their own k-mesh, these sums have 0.21 states per eV and atom at the Fermi level.", "The resistivity times λ is 21.1 × 10⁻¹⁶ Ω m² in the ab plane and 21.7 along c, with a harmonic mean of 21.3."]}, "run_times": {"this_property": ["r²SCAN single point with band energies, 2 runs (8 atoms, 392 k-points): 13 s (bands at 75 k-points) and 15 s (bands at 168 k-points) on 4 vCPUs (AMD EPYC).", "r²SCAN single point with band energies, 3 runs (8 atoms, 392 k-points): from 9 s to 13 s (both of those: bands at 320 k-points) on 16 vCPUs (AMD EPYC), summing to 33 s.", "BoltzTraP2, band interpolation and Boltzmann transport, 3 runs (8 atoms, 6 bands): from 10 s (168 irreducible k-points) to 11 s (432 irreducible k-points) on 4 vCPUs, summing to 32 s.", "Together these used 13 vCPU-minutes."]}}